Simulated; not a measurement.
{"formula": "Bi6SnO12", "space_group": "R-3", "property": "magnetic ground state among collinear orders", "method": {"name": "r²SCAN", "program": "dft", "known_error": "On oxides and halides that come out as metals without a U in our tests, it told rightly whether a magnet has a net moment or is an antiferromagnet in 25 of 44, and gave moments to 32 of 38 that have no magnetic order. Its competing phases and elements may have used one too. Put on one zero, their energies agreed within 0.13 meV per atom in nine of ten, but about one magnetic run in fifty ended in another state."}, "notes": ["The moments are spins alone, and a site's is that within a sphere whose radius is about 0.4 of its atom's shortest bond.", "A label such as O1 counts that element's sites, in the structure's order.", "The values with spin–orbit coupling rest on a further run, with no atom moved and the spins started along c. All the others leave it out.", "Without a U, r²SCAN can turn an insulating oxide or halide with moments into a metal.", "r²SCAN can give a metal moments that are too large, or that the real one lacks, and can choose the wrong order."], "caution": "Some of these results are doubtful; see the notes after them.", "values": {"magnetic_order": "ferromagnetic", "kind_of_order_is_decided_in_this_method": false, "net_moment_μB_per_formula_unit": 1.87, "magnetisation_T": 0.076, "site_moments_μB": {"Bi": 0.03, "O1": 0.15, "O2": 0.11}, "spin_polarisation_at_fermi_level_percent": -52, "with_spin_orbit": {"sizes_of_spin_moments_μB": {"O": 0.12}, "net_spin_moment_μB_per_formula_unit": 1.84}, "without_it_on_the_same_k_points": {"sizes_of_spin_moments_μB": {"O": 0.13}, "net_spin_moment_μB_per_formula_unit": 1.89}, "list_of_orders": [{"order": "parallel spins", "energy_meV_per_magnetic_atom": 0}, {"order": "no moments", "energy_meV_per_magnetic_atom": 2.1}]}, "structure": {"cell": {"a": 10.21, "c": 9.534}, "sites": [["Bi", "18f", 0.0478, 0.2482, 0.6634], ["Sn", "3a", 0, 0, 0], ["O", "18f", 0.0387, 0.2078, 0.385], ["O", "18f", 0.0458, 0.1911, 0.8851]], "relaxed_in": "r²SCAN", "starting_structure": "a calculated one from the Alexandria database"}, "ground_state": {"method": "r²SCAN", "program": "dft", "energy_above_hull_meV_per_atom": 96}, "notes_on_the_results": {"notes": ["By their coarse meshes of k-points, the list's energies can be several meV off.", "The polarisation is averaged over about 0.1 eV, and is negative since it favours the minority spin.", "The magnetic order is undecided, since the lowest states are too close to rank with confidence. One of them has no moments, and the values are for another.", "No state is clearly lower than this one, of those found from ten collinear starts. The list's distances and energies, per O, are from rougher runs with fewer k-points, on the structure relaxed from parallel spins. With the full k-points, and relaxed only where that promised a gain, the best other state lies 1.9 meV per O higher. One rougher run, whose opposed spins are slight within the atomic spheres, ended 1.5 meV per O above parallel spins, and isn't counted among the other states.", "The ground state's Fermi level lies about 0.4 eV below a gap of about 2.8 eV, with 2 holes between them for every 19 atoms. The majority spin has a gap of 3.14 eV, with the Fermi level within 0.05 eV of its lower edge.", "By the formula's charges, its Bi has a partly filled s shell, so in the real crystal those ions may split into two valences, and have no moments. In our tests the lowest forms of BaBiO₃, SrBiO₃ and BiO₂ had two Bi sites and no moments."]}}